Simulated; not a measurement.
{"material": "amorphous C₅₁H₄₉ at 1.536 g/cm³", "nominal_atomic_percent": {"C": 51.0, "H": 49.0}, "how_its_cells_were_made": "Learned potentials (NEPs) cooled 6 melts of about 151 atoms (starting temperature 4000 K) at 8.8 to 35 K/ps, at the stated density. Of several coolings of each, the amorphous one of lowest energy was annealed by the learned potential PET-MAD. The amorphous ones were 6 from NEP89. VASP, in r²SCAN+rVV10 without spin, then relaxed each glass's atoms at 0 K. Springs hindered gas molecules from forming while it was hot. The density is an input. So fast a quench leaves far more dangling bonds than a real film has, and the composition may really crystallise or unmix.", "remarks": ["Some of these results are doubtful; see the notes after them."], "cell": "Number 2 of 5. One cell's values scatter about the glass's.", "atoms_in_the_cell": {"C": 77, "H": 74}, "structure": {"method": "A learned potential's quench, last relaxed in r²SCAN+rVV10 by our DFT code.", "cubic_cell_side_angstrom": 10.261, "positions_angstrom": {"C": [[9.43, 6.51, 4.88], [5.72, 0.68, 5.09], [4.98, 7.05, 8.24], [0.3, 5.77, 4.6], [8.25, 8.5, 3.8], [5.01, 4.86, 4.8], [7.58, 3.88, 3.59], [8.64, 3.09, 0.86], [3.74, 4.41, 5.49], [3.61, 2.77, 2.55], [9.92, 7.09, 1.28], [7.98, 7.91, 6.12], [5.29, 4.54, 0.62], [1.82, 9.44, 7.46], [2.35, 0.31, 8.03], [7.49, 1.22, 8.63], [2.61, 8.97, 6.29], [6.05, 5.53, 5.35], [3.51, 0.78, 7.2], [7.65, 4.0, 0.68], [8.81, 7.84, 9.59], [0.72, 8.4, 3.09], [6.36, 1.32, 9.45], [4.84, 8.82, 4.29], [7.67, 0.1, 7.84], [4.7, 8.34, 8.78], [0.21, 3.23, 7.8], [8.92, 7.18, 3.62], [5.44, 0.3, 9.49], [2.99, 5.61, 9.17], [6.94, 8.08, 7.13], [8.6, 6.69, 5.99], [6.0, 1.89, 5.88], [2.97, 5.4, 0.43], [2.64, 2.19, 9.62], [4.28, 5.88, 8.48], [0.81, 0.41, 9.97], [2.68, 4.89, 3.28], [6.38, 4.12, 1.37], [7.49, 8.04, 1.42], [1.79, 5.74, 1.12], [6.54, 5.66, 6.76], [8.08, 5.56, 6.79], [4.76, 9.95, 5.27], [6.4, 9.77, 2.9], [8.81, 7.7, 0.71], [5.6, 9.4, 8.69], [4.03, 4.8, 1.15], [0.43, 5.8, 3.13], [3.87, 4.32, 2.59], [2.22, 8.41, 2.94], [3.74, 9.96, 6.21], [1.96, 6.62, 8.66], [1.2, 1.49, 4.87], [1.36, 5.22, 5.33], [7.83, 4.87, 9.75], [6.16, 6.97, 7.4], [2.94, 8.58, 1.6], [6.73, 9.33, 7.81], [0.68, 6.49, 0.51], [2.53, 4.82, 4.68], [1.7, 5.45, 2.5], [7.46, 8.91, 2.67], [6.53, 0.67, 3.82], [8.47, 1.8, 1.44], [4.97, 9.36, 2.81], [8.06, 8.91, 5.1], [5.13, 4.51, 3.4], [4.44, 8.36, 1.8], [9.88, 7.42, 8.83], [0.7, 6.76, 9.4], [6.33, 4.17, 2.82], [10.15, 7.16, 2.72], [9.43, 0.86, 1.49], [0.57, 1.08, 1.07], [0.01, 2.24, 4.31], [1.96, 0.95, 9.19]], "H": [[9.68, 3.07, 7.07], [7.57, 0.94, 4.0], [7.0, 7.07, 1.62], [2.66, 4.63, 8.79], [3.66, 4.83, 6.49], [5.72, 8.21, 4.51], [7.96, 8.28, 9.13], [6.21, 2.2, 10.06], [3.66, 2.36, 3.56], [1.27, 0.69, 1.8], [0.28, 9.24, 2.55], [0.77, 2.15, 1.01], [2.0, 8.99, 5.38], [8.03, 2.96, 3.24], [2.0, 2.18, 5.14], [4.38, 0.96, 7.83], [4.01, 8.14, 4.39], [5.52, 1.96, 6.85], [0.9, 9.59, 10.1], [7.59, 9.84, 5.35], [3.3, 1.74, 6.72], [0.05, 2.58, 8.65], [8.23, 2.01, 8.64], [2.63, 2.56, 2.14], [6.17, 4.82, 7.35], [4.71, 4.99, 8.05], [6.73, 5.95, 4.63], [1.93, 2.99, 9.87], [8.43, 5.62, 7.81], [1.79, 6.43, 7.6], [8.88, 5.07, 9.59], [1.6, 0.78, 4.15], [7.08, 1.97, 6.06], [4.63, 7.34, 2.14], [0.52, 8.6, 4.14], [4.38, 2.3, 1.94], [6.88, 8.53, 0.67], [4.35, 0.01, 2.75], [9.9, 2.99, 5.02], [6.13, 1.54, 3.25], [0.19, 4.27, 8.13], [4.95, 8.47, 0.85], [9.87, 7.59, 7.76], [3.85, 8.47, 9.43], [9.55, 3.27, 0.31], [2.94, 7.92, 6.37], [8.19, 6.49, 3.16], [3.75, 3.31, 5.6], [7.28, 5.81, 9.79], [0.27, 2.78, 3.39], [0.92, 0.93, 5.77], [4.58, 0.35, 10.15], [9.96, 5.09, 2.7], [2.41, 7.62, 8.67], [10.15, 0.52, 9.37], [1.17, 3.0, 7.34], [5.75, 2.78, 5.29], [9.47, 1.56, 4.07], [1.32, 5.16, 6.41], [7.37, 3.79, 4.65], [2.57, 7.91, 0.84], [7.46, 4.32, 8.88], [8.42, 4.61, 6.37], [3.33, 2.56, 8.87], [9.14, 10.13, 1.79], [0.9, 8.97, 7.78], [2.79, 9.6, 1.23], [2.61, 7.5, 3.42], [8.58, 0.01, 7.24], [5.44, 4.71, 9.83], [2.56, 9.24, 3.56], [8.34, 4.64, 3.48], [7.46, 1.51, 1.71], [3.21, 2.04, 0.28]]}}, "density": {"method": "It's an input.", "g_per_cm3": 1.54}, "pressure": {"method": "The static pressure at that density, in r²SCAN+rVV10 by our DFT code.", "known_error": "It was within 1.5 GPa of VASP's in 19 films. It depends on the quench, and isn't a prediction of a deposited film's stress.", "gpa": 4.0}, "thermal_conductivity": {"method": "Calculated by the harmonic theory of Allen and Feldman, in r²SCAN+rVV10 without spin, by our plane-wave PAW DFT code. That relaxed the cell's atoms again at its volume, to 0.003 eV/Å, and found its force constants by perturbation theory, at 500 eV and the k-point (¼, ¼, ¼). They were interpolated to 4×4×4 wavevectors. The long-ranged forces of the Born charges are left out in this cell, where the filled and empty levels at that k-point, which may be a defect's, lie within 0.5 eV, and the levels there are smeared by 0.05 eV. A mode's diffusivity sums its couplings to the others by the heat flux, and we gave that sum's delta function a Gaussian's standard deviation of 2.4 meV, which is four spacings of the lower half of the modes. The modes have Bose–Einstein statistics, and the structure is frozen at every temperature. Anharmonicity, the long free paths of sound waves, any electrons' heat and a film's interfaces are left out.", "known_error": "It failed its check, and can read far too low. For 17 films of silicon nitride, silicon and carbon at room temperature, it gave a median 0.7 of the measured value, and 0.4 to 1.0 for eight in ten. It told them apart no better than one constant does. Hydrogenated silicon came out at a third of the measured value, and a bulk diamond-like carbon at under a tenth. Three carbon films read 0.8 to 1.5 at room temperature, and 0.4 to 0.9 at 100 K.", "at_300_k_w_per_m_k": 0.669, "along_x_y_and_z_at_300_k_w_per_m_k": [0.95, 0.347, 0.712], "by_temperature_w_per_m_k": {"100 K": 0.299, "150 K": 0.425, "200 K": 0.524, "250 K": 0.604, "300 K": 0.669, "400 K": 0.771, "500 K": 0.844, "600 K": 0.895}}, "notes_on_the_results": {"remarks": ["At this density 1 of the 6 melts ended with a large hole, or with no network that runs through the cell in all three directions, and is left out.", "The cells together hold free molecules, which a real film might lose: 2 C2H6, 2 CH4."]}, "run_times": ["r²SCAN+rVV10 relaxation, perturbation theory and Allen–Feldman sums in our DFT code (151 atoms): 653 s on 16 vCPUs (AMD EPYC)."]}